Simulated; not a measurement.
{"formula": "SbAs", "space_group": "R-3m", "property": "Mössbauer parameters", "of": {"nucleus": "121Sb"}, "method": {"name": "r²SCAN+rVV10", "program": "dft", "known_error": "In our tests its isomer shifts missed 16 measured ones by 0.5 mm/s on average, and its quadrupole couplings missed 83 measured ones of various elements, three of them Sb's, by 10% in the median."}, "notes": ["The parameters are for atoms at rest. Velocities are for the γ ray of 37.13 keV. The coupling is eQVzz, for the ground level's tabulated quadrupole moment Q of −543 mb (Stone, IAEA, INDC(NDS)-0833, 2021).", "The isomer shift is against InSb, from the density at the nucleus by a straight line that is fitted to the measured shifts of 16 sites. In our tests that line put InSb itself at +0.47 mm/s, and not at zero. How well it ranks similar crystals hasn't been tested.", "Spin–orbit coupling is left out, which can move the gradients at and beside Sb. In our tests it moved some heavy elements' by next to nothing, and Bi's in Bi₂Se₃ by over half."], "caution": "The crystal's structure or ground state is in some doubt; see the notes after the results.", "values": {"sites": {"Sb": {"isomer_shift_mm_per_s": -2.6, "quadrupole_coupling_mm_per_s": 4.36, "Vzz_1e21_V_per_m2": -9.94, "asymmetry": 0, "Vzz_axis": "along c"}}}, "structure": {"cell": {"a": 4.053, "c": 22.042}, "sites": [["Sb", "6c", 0, 0, 0.111], ["As", "6c", 0, 0, 0.3819]], "relaxed_in": "r²SCAN+rVV10", "starting_structure": "a calculated one from the Alexandria database"}, "ground_state": {"method": "r²SCAN+rVV10", "program": "dft", "energy_above_hull_meV_per_atom": 13, "magnetic_order": "none"}, "notes_on_the_results": {"notes": ["By Löwdin's projections, Sb's valence shell holds 1.75 s and 3.01 p electrons, of which the p orbital along the axis of Vzz holds 1.09 electrons, and the two across it 0.96 each on average. These counts move charge from anions to cations, so they compare only between sites with like neighbours, and to about 0.03 electron. In our tests an imbalance of under 0.2 electron followed the gradient poorly. In a few test crystals an s electron was worth about −19 mm/s of shift, and a p electron +1.", "The remaining notes are on the crystal's structure and ground state.", "The crystal lies 13 meV per atom above another structure of this formula, one from the Materials Project in space group R3m."]}, "run_times": {"this_property": ["r²SCAN+rVV10 single point with electric field gradients, 2 runs (4 atoms): 15 s (4,000 k-points) and 29 s (10,800 k-points) on 16 vCPUs (Intel Xeon).", "r²SCAN+rVV10 single point (4 atoms, 2,048 k-points): 38 s on 4 vCPUs (Intel Xeon).", "Together these used 14 vCPU-minutes."]}}